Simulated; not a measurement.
{"formula": "Y3Hf3CoTe2", "space_group": "P-62m", "property": "optical response and colour of a metal", "method": {"name": "r²SCAN", "program": "dft", "known_error": "In our tests on 21 metals, its reflectance near 633 nm missed the measured one by 4 percentage points in the median, but by 19 to 28 in copper, TiN and AuAl₂, and in an earlier test by 38 in VN."}, "notes": ["The spectrum is that of independent particles, without local fields or spin–orbit coupling. The free electrons' damping isn't calculated, but taken as 0.1 eV. The transitions between bands are smeared by 0.1 eV, and their lifetimes, which would smooth peaks and dips, are left out.", "A reflectance is a flat surface's at normal incidence, and the colour is that of its mirror reflection in daylight. They and ε are means over polarisations. The film is free-standing and has that mean ε, and the sunlight is AM1.5G. The sphere is far smaller than the wavelength, and a value for a range is a mean over photon energy. The dip is the lowest clear local minimum from 390 to 750 nm, and its place is only rough.", "The lowest plasmon is taken as the first energy at which ε₁ rises through zero with an ε₂ under 2, or under 5 if that zero is sharp. The strongest peak of energy loss can lie far higher. Over 8 eV ε₁ often grazes zero, so the plasmon can be many eV wide, and another zero could have counted. Its energy hasn't been tested against measurement."], "values": {"unscreened_plasma_energy_of_free_electrons_eV": 2.21, "least_unscreened_plasma_energy_over_polarisations_eV": 1.46, "polarisation_of_plasmon_and_onset": "along c", "lowest_plasmon_eV": 16.62, "interband_onset_eV": null, "reflectance_percent": {"450 nm": 39, "550 nm": 45, "633 nm": 44, "650 nm": 42}, "permittivity_at_633_nm": {"ε1": 8.0, "ε2": 14}, "dip_in_reflectance": {"wavelength_nm": 470, "reflectance_percent": 39}, "interband_ε2": {"0.5 eV": 32, "0.75 eV": 26, "1 eV": 30, "1.25 eV": 29, "1.5 eV": 18, "2 eV": 15, "3 eV": 14, "5 eV": 9.0}, "colour_CIELAB": {"L*": 72, "a*": 0, "b*": 5, "C*": 5}, "sunlight_absorbed_by_an_opaque_piece_percent": 51, "daylight_through_a_10_nm_film_percent": 30, "width_of_hyperbolic_range_eV": 0.0, "absorption_of_a_small_sphere_in_water_um2_per_um3": {"400 to 700 nm": 14, "700 to 1350 nm": 6.3}, "mean_interband_ε2_from_800_to_2500_nm": 27}, "structure": {"cell": {"a": 7.935, "c": 3.918}, "sites": [["Y", "3f", 0.3947, 0, 0], ["Hf", "3g", 0.7816, 0, 0.5], ["Co", "1a", 0, 0, 0], ["Te", "2d", "1/3", "2/3", 0.5]], "relaxed_in": "r²SCAN", "starting_structure": "a calculated one from the Open Quantum Materials Database"}, "ground_state": {"method": "r²SCAN", "program": "dft", "energy_above_hull_meV_per_atom": 117, "magnetic_order": "none"}, "notes_on_the_results": {"notes": ["The free electrons' plasma energy is 2.21 eV (1.5 across c and 3.2 along c). The plasmon is given for light polarised along c, where the crystal conducts best. That polarisation's ε₁ first rises through zero at 0.79 eV, but with an ε₂ of 21 that is too damped to count as a plasmon. The lowest zero that is sharp, or has little loss, is the plasmon at 16.62 eV.", "Up to 8 eV, the mean ε₂ of the transitions between bands has 5 peaks, of which the lowest in energy and the most prominent are 33 at 0.6 eV, 32 at 1.1 eV, 17 at 2.1 eV and 12 at 4.4 eV. For light polarised along c, the ε₂ of the transitions between bands is already over 1 at 0.3 eV, the lowest energy that is looked at, so no onset is given. A clear window, in which it stays under 1 just above the plasmon, is looked for only where the plasmon lies under 5 eV.", "At 633 nm, depending on the polarisation, it reflects 42% across c and 47% along c, a contrast of 5 points.", "Between 0.5 and 5 eV, a small sphere of it in water absorbs with its most prominent peak at 1.64 eV, where its cross-section for each volume is 11 μm² per μm³ and ε is −1.2 + 12i for the polarisation that absorbs most. By 5 eV that cross-section has risen further, to 49. The sphere's plasmon needs ε₁ near −3.5 and a small ε₂.", "From 0.3 eV, the lowest energy that is looked at, to 0.78 eV, ε₁ is negative for one polarisation and positive for another, and that is the widest of several such stretches. But to count as hyperbolic it has to be larger in size than ε₂ in both, and no such range is 0.05 eV wide. Within that stretch it comes nearest at 0.32 eV, where ε is 23 + 26i across c and −50 + 63i along c."]}, "run_times": {"this_property": ["r²SCAN single point with independent-particle optics (9 atoms, 396 k-points, 178 bands, k·p interpolation between the k-points): 2.6 min on 4 vCPUs (Intel Xeon)."]}}